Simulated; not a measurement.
{"formula": "V5C2", "space_group": "C2/c", "property": "plasma frequency and Fermi velocity", "method": {"name": "r²SCAN", "program": "The DFT code and BoltzTraP2 26.3.1", "known_error": "In our tests on 28 metals, its plasma frequencies missed the measured ones by 13% in the median and were mostly too high, most of all in the magnets Fe and FeSn, at 1.7 and 2.6 times the measured."}, "notes": ["BoltzTraP2 interpolated the bands from 2905 irreducible k-points. The sums over the Fermi surface are at 300 K, without spin–orbit coupling. The plasma frequency is Drude's, unscreened. All electrons are taken to have one mean free path λ, which isn't calculated. Correlations that make electrons heavier are left out."], "values": {"plasma_frequency_eV": 2.11, "rms_fermi_velocity_1e5_m_per_s": 2.24, "resistivity_times_mean_free_path_1e-16_ohm_m2": 26.1, "lowest_plasma_frequency_eV": 1.64, "highest_plasma_frequency_eV": 2.66, "resistivity_times_mean_free_path_along_best_axis_1e-16_ohm_m2": 17.7, "resistivity_times_mean_free_path_along_worst_axis_1e-16_ohm_m2": 36.6}, "structure": {"cell": {"a": 11.271, "b": 4.96, "c": 5.338, "beta": 97.32}, "sites": [["V", "4e", 0, 0.0835, 0.25], ["V", "8f", 0.0913, 0.416, 0.9213], ["V", "8f", 0.2162, 0.1081, 0.2942], ["C", "8f", 0.1053, 0.2102, 0.5849]], "relaxed_in": "r²SCAN", "starting_structure": "a calculated one from the Alexandria database"}, "ground_state": {"method": "r²SCAN", "program": "dft", "energy_above_hull_meV_per_atom": 42, "magnetic_order": "none"}, "notes_on_the_results": {"notes": ["The plasma frequency is 2.66 eV at 15° from a, 1.89 at 15° from the normal to the ab plane and 1.64 along b, with a root mean square of 2.11.", "The resistivity times λ is 17.7 × 10⁻¹⁶ Ω m² at 14° from a, 31.9 at 14° from the normal to the ab plane and 36.6 along b, with a harmonic mean of 26.1."]}, "run_times": {"this_property": ["r²SCAN single point with band energies, 9 runs (14 atoms, 320 k-points): from 9 s (bands at 138 k-points) to 30 s (bands at 1,020 k-points) on 16 vCPUs (AMD EPYC), summing to 3.0 min.", "BoltzTraP2, band interpolation and Boltzmann transport, 4 runs (14 atoms): from 4 s (8 bands, 138 irreducible k-points) to 35 s (9 bands, 2,905 irreducible k-points) on 4 vCPUs (AMD EPYC), summing to 48 s.", "Together these used 52 vCPU-minutes."]}}